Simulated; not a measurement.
{"formula": "C30H28S2", "space_group": "P-1", "property": "refractive index and optical absorption", "method": {"name": "r²SCAN+rVV10 by independent particles, moved to HSE06's gap, without excitons, local fields, phonons or spin–orbit coupling", "program": "dft", "known_error": "In our tests on three crystals of molecules or rare-gas atoms the refractive index was 6 to 9% too high, partly because their relaxed cells are denser than the measured ones."}, "notes": ["Local fields, which are strong in a molecule or a molecular ion, would lower the index most along its bonds, and can halve the birefringence.", "The onsets rest on HSE06's gap, which is too narrow in such crystals, and leave out excitons, which lower a real edge and so take back much of that error, or reverse it. In our two tests, that gap lay 0.3 and 0.4 eV above the measured edge of absorption.", "Coordinates of k are in the reciprocal axes of the conventional cell.", "The remaining notes are on the crystal's structure and ground state.", "In a crystal of molecules, the gap in r²SCAN+rVV10 was typically 35 to 45% narrower than by G₀W₀ in our tests."], "values": {"refractive_index_at_long_wavelengths": 1.89, "electronic_permittivity": 3.56, "refractive_index_at_589_nm": 1.97, "refractive_index_at_589_nm_by_polarisation": {"at 11° from c": 1.65, "at 13° from a": 1.87, "at 30° from b": 2.34}, "birefringence_at_long_wavelengths": 0.555, "birefringence_at_589_nm": 0.682, "abbe_number": 12, "onset_of_direct_absorption_at_1_per_μm_eV": 3.45, "onset_above_band_gap_eV": 0.0, "onset_of_direct_absorption_at_10_per_μm_eV": 3.48, "direct_absorption_at_589_nm_per_μm": 0, "efficiency_of_an_ideal_solar_cell_0.5_μm_thick_by_direct_absorption_percent": 1.5}, "structure": {"cell": {"a": 6.061, "b": 7.58, "c": 12.844, "alpha": 101.76, "beta": 95.16, "gamma": 96.43}, "sites": [["C", "2i", 0.0053, 0.0703, 0.1565], ["C", "2i", 0.0298, 0.6453, 0.724], ["C", "2i", 0.0646, 0.5327, 0.3299], ["C", "2i", 0.092, 0.2475, 0.2063], ["C", "2i", 0.1055, 0.3148, 0.9148], ["C", "2i", 0.1495, 0.6859, 0.3729], ["C", "2i", 0.1618, 0.0208, 0.4136], ["C", "2i", 0.2041, 0.0087, 0.826], ["C", "2i", 0.244, 0.7207, 0.7089], ["C", "2i", 0.2525, 0.8635, 0.4201], ["C", "2i", 0.2935, 0.207, 0.8767], ["C", "2i", 0.3282, 0.8984, 0.7592], ["C", "2i", 0.4089, 0.2978, 0.7959], ["C", "2i", 0.4654, 0.2151, 0.9735], ["C", "2i", 0.4675, 0.9076, 0.4812], ["H", "2i", 0.028, 0.695, 0.1501], ["H", "2i", 0.0006, 0.0301, 0.3734], ["H", "2i", 0.0337, 0.2696, 0.9814], ["H", "2i", 0.1061, 0.991, 0.1045], ["H", "2i", 0.1718, 0.4582, 0.943], ["H", "2i", 0.2569, 0.304, 0.1931], ["H", "2i", 0.2954, 0.2895, 0.7235], ["H", "2i", 0.3418, 0.6396, 0.656], ["H", "2i", 0.3924, 0.1506, 0.0333], ["H", "2i", 0.3916, 0.8526, 0.0503], ["H", "2i", 0.4636, 0.4415, 0.8315], ["H", "2i", 0.4926, 0.9524, 0.7436], ["H", "2i", 0.4432, 0.7631, 0.2271], ["H", "2i", 0.4726, 0.6434, -0.0113], ["S", "2i", 0.3309, 0.2159, 0.4796]], "relaxed_in": "r²SCAN+rVV10", "starting_structure": "a measured one from the Crystallography Open Database"}, "ground_state": {"method": "r²SCAN+rVV10", "program": "dft", "energy_above_hull_meV_per_atom": 185, "magnetic_order": "none"}, "notes_on_the_results": {"notes": ["Every transition is moved up by 0.65 eV, which makes the least direct gap 3.45 eV, as in HSE06. That is also its band gap.", "The transition across r²SCAN+rVV10's least direct gap, at the zone-boundary point k = (0, 0, 0.5), is allowed: its Kane energy 2|p|²/m is 1.32 eV, as a mean over polarisations.", "Some polarisation reaches 1 per μm at 3.45 eV, and at 4.21 eV all of them do, a spread of 0.76 eV. The first polarisation lies at 21° from b and the last at 21° from c, 86° apart.", "Up to 10 eV, the mean ε₂, smoothed by 0.1 eV, has 5 peaks, of which the lowest in energy and the most prominent are 2.4 at 3.9 eV, 6.3 at 4.4 eV, 3.0 at 5.2 eV and 4.0 at 6.0 eV.", "The remaining notes are on the crystal's structure and ground state.", "Its volume ends 5% smaller than in the measured structure from which it began. The calculation leaves out thermal and zero-point expansion."]}, "run_times": {"this_property": ["HSE06 single point with band energies (60 atoms, 18 k-points, bands at 8 k-points): 27 s on 32 vCPUs (AMD EPYC).", "r²SCAN+rVV10 single point with independent-particle optics (60 atoms, 32 k-points, 221 bands, k·p interpolation between the k-points): 47 s on 16 vCPUs (AMD EPYC).", "r²SCAN+rVV10 single point with independent-particle optics (60 atoms, 32 k-points, 1 k-point for the optics, 83 empty bands): 24 s on 16 vCPUs (AMD EPYC).", "Together these used 33 vCPU-minutes."]}}